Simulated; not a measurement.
{"series": "Guests in TiAl, on the Ti site", "what_changes": "the guest", "about": "These values are gathered from the members' own records, and the series may have further members that aren't given here. A pair of members is compared in the methods that have both. The methods disagree on it if two put it in opposite orders, each by more than any stated margin, and it's otherwise too close to tell if one is within that margin. Signs are counted likewise. A percentage is null where the mean size is within the margin. Agreement between methods doesn't show that they're right.", "quantities": [{"quantity": "the solution energy from the guest's element, with the replaced atom going to its own pure element, in eV", "methods_and_checks": ["The other methods are single points. These solution energies haven't been checked against measurements."]}, {"quantity": "the migration barrier of the guest and a vacancy as a pair, along the easiest direction, in eV"}, {"quantity": "the activation energy at a fixed concentration of vacancies, in eV"}, {"quantity": "the binding energy of the lowest pair of the guest and a vacancy, positive where they attract, in eV"}]}